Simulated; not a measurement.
{"formula": "Co2FeS4", "space_group": "Fd-3m", "property": "magnetic ground state among collinear orders", "method": {"name": "r²SCAN", "program": "dft", "known_error": "On insulators without a U in our tests, it told rightly whether a magnet has a net moment or is an antiferromagnet in 124 of 135, missed measured ordered moments by 0.4 μB on average, and gave an order to 9 of 22 that really have none. Its competing phases and elements may have used one too. Put on one zero, their energies agreed within 0.13 meV per atom in nine of ten, but about one magnetic run in fifty ended in another state."}, "notes": ["The moments are spins alone, and a site's is that within a sphere whose radius is about 0.4 of its atom's shortest bond.", "r²SCAN's large moments can open a gap in a chalcogenide or pnictide of Fe, Co or Ni that is really a metal, as FeSe is, though a real gap may also be over twice as wide."], "caution": "Some of these results are doubtful; see the notes after them.", "values": {"magnetic_order": "antiferromagnetic", "kind_of_order_is_decided_in_this_method": false, "net_moment_μB_per_formula_unit": 0.0, "site_moments_μB": {"Fe": [3.01, -3.01]}, "list_of_orders": [{"order": "the ground state's order (spins opposed in all of the Fe–Fe pairs at 4.12 Å and none at 6.73 Å)", "energy_meV_per_magnetic_atom": -100}, {"order": "spins opposed in half of the Fe–Fe pairs at 4.12 Å and half at 6.73 Å", "energy_meV_per_magnetic_atom": -67}, {"order": "spins opposed in half of the Fe–Fe pairs at 4.12 Å and all at 6.73 Å", "energy_meV_per_magnetic_atom": -64}, {"order": "spins opposed in 1/4 of the Fe–Fe pairs at 4.12 Å and half at 6.73 Å", "energy_meV_per_magnetic_atom": -34}, {"order": "parallel spins", "energy_meV_per_magnetic_atom": 0}]}, "structure": {"origin_choice": 2, "cell": {"a": 9.522}, "sites": [["Co", "16c", 0, 0, 0], ["Fe", "8b", 0.375, 0.375, 0.375], ["S", "32e", 0.2371, 0.2371, 0.2371]], "relaxed_in": "r²SCAN", "starting_structure": "a calculated one from the Open Quantum Materials Database"}, "ground_state": {"method": "r²SCAN", "program": "dft", "energy_above_hull_meV_per_atom": 21}, "notes_on_the_results": {"notes": ["By their coarse meshes of k-points, the list's energies can be several meV off.", "The magnetic order is undecided, since the states that were compared may fill their orbitals differently. The values are for the one that ends lowest. Spins are opposed in all of the Fe–Fe pairs at 4.12 Å. The spins form alternating (100) layers, 2.4 Å apart.", "This is the lowest state found from 33 collinear starts. The list's distances and energies, per Fe, are from rougher runs with fewer k-points, on one structure close to the final one. With the two compared states relaxed and with the full k-points, this state lies 95 meV per Fe below parallel spins. The list leaves out further states, from −86 up.", "Parallel spins weren't found with it split alike, so the difference between the two isn't a coupling of spins alone.", "A distortion to a lower symmetry strains the crystal by up to 0.5% and shifts atoms by up to 0.01 Å, which is averaged out in the structure that is given."]}}